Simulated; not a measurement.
{"formula": "Mg6CdIn", "space_group": "P-6m2", "property": "orbital make-up of the electronic states", "method": {"name": "r²SCAN, with Löwdin's projections of the states", "program": "our DFT code", "known_error": "In our tests on 61 crystals, our DFT code and VASP agreed within 0.05 eV on a centre and 1 point on a share nine times in ten, but another choice of orbitals often changes a share by 10 to 60% of itself, and typically moves a centre by 0.1 eV, or by 0.3 for an early metal's d and 0.7 for a metal's p."}, "notes": ["Our DFT code projects the states on free atoms' orbitals, made orthogonal by Löwdin's method, and our own script averages over energy, so counts and shares are approximate.", "A shell's centre is the mean energy of the middle 80% of its filled states, over all its element's atoms, and its marks are the means around their 10% and 90% points. Its count includes its share of the bonds, so a formally empty shell has one too.", "In our tests against measurement (in arXiv:1505.05245 and arXiv:2007.11150), r²SCAN put the d states of Zn and Cd 1.6 to 3.2 eV too high.", "Energies are from the Fermi level, and states are counted down to −17 eV. A shell may have gaps between its marks, so its centre is a mean and needn't be a level. Weight in a distant band can pull a mark far out, and the centre too.", "Densities of states are of both spins, and are converged to about 5%, except beside narrow peaks and in dips. Those at the Fermi level are averaged over about 0.1 eV, so beside a steep edge they take in its tail.", "These states are calculated without spin–orbit coupling, which would split In 5p."], "caution": "Some of these results are doubtful; see the notes after them.", "values": {"filled_shells": {"Cd 4d": {"electrons_per_atom": 10.0, "centre_eV": -9.27, "lower_mark_eV": -9.3, "upper_mark_eV": -9.2}, "In 5s": {"electrons_per_atom": 1.7, "centre_eV": -5.85, "lower_mark_eV": -7.9, "upper_mark_eV": -2.0}, "In 5p": {"electrons_per_atom": 3.8, "centre_eV": -2.81, "lower_mark_eV": -5.4, "upper_mark_eV": -0.8}}, "states_at_the_fermi_level_per_eV_per_atom": 0.34, "mean_states_per_eV_per_atom_in_ranges_from_the_fermi_level": {"−1.5 to 0 eV": 0.32, "−0.3 to 0 eV": 0.3, "0 to 0.3 eV": 0.38, "0 to 1.5 eV": 0.4}, "shares_at_the_fermi_level_percent": {"In 5p": 17, "In 5s": 3, "the rest": 80}, "states_at_the_fermi_level_per_eV_per_atom_of_its_element": {"Cd 4d": 0.007, "In 5s": 0.092, "In 5p": 0.46}}, "structure": {"cell": {"a": 6.295, "c": 5.083}, "sites": [["Mg", "3j", 0.5003, 0.4997, 0], ["Mg", "3k", 0.8348, 0.1652, 0.5], ["Cd", "1a", 0, 0, 0], ["In", "1d", "1/3", "2/3", 0.5]], "relaxed_in": "r²SCAN", "starting_structure": "a calculated one from the Materials Project"}, "ground_state": {"method": "r²SCAN", "program": "our DFT code", "energy_above_hull_meV_per_atom": 0, "magnetic_order": "none"}, "notes_on_the_results": {"notes": ["Within 1.5 eV of the Fermi level the density of states, per eV and atom and averaged over about 0.1 eV, is highest (0.42) at +0.45 eV. Within 1.5 eV of the Fermi level it is lowest (0.29) at −0.35 eV.", "The rest of the states lies in shells that aren't named, such as most elements' outer s, or in no orbital, as between the atoms. At the Fermi level it is so large that the named shells are a poor description. Most metals' empty p shells aren't projected on, so their neighbours' counts and shares take in part of that weight."]}, "run_times": {"this_property": ["Our DFT code, r²SCAN single point with density of states (8 atoms, 7×7×7 k-mesh, 1,872-point k-mesh for the density of states): 52 s on 4 vCPUs (Intel Xeon)."]}}